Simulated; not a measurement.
{"property": "hyperfine couplings of a paramagnetic defect, as ESR and ENDOR would see them", "host": "β-Ga₂O₃", "formula": "Ga2O3", "defect": "Sn on a site of Ga next to a vacancy of Ga", "symbol": "Sn_Ga–v_Ga", "charge": 0, "spin_S": "1", "lies_on": "site 1 of Ga's 2 kinds (4 O at a mean 1.84 Å in the crystal) and site 1 of Ga's 2 kinds (4 O at a mean 1.84 Å in the crystal)", "method": "Every coupling is calculated by DFT, and not measured, in the plane-wave PAW program VASP 6.6.1 (a patched build), with the tensors as in Szász, Hornos, Marsman and Gali (Phys. Rev. B 88, 075202). Each is under its method's name: the screened hybrid HSE06; DD-PBE0, an unscreened hybrid with a share of 1/ε∞ = 0.265 of exact exchange (with ε∞ from r²SCAN in our DFT code); the meta-GGA r²SCAN; or the GGA PBEsol. With less exact exchange a trapped carrier tends to spread further. The cell has 170 sites, on r²SCAN's lattice from our DFT code, with the Γ point alone, a cutoff of 405 eV and the PAW files Ga_d_GW, O and Sn_d_GW. The starting structure and the spin came from an earlier search over sites, shapes and spins, in r²SCAN and HSE06 in our DFT code. HSE06 relaxed it at that spin, aiming at forces under 0.05 eV/Å. Each method was then made self-consistent at that one structure and spin, from HSE06's orbitals. The contact term includes VASP's perturbative term for the core's polarisation at O, which VASP finds with a GGA's potential in every method. It leaves out the frozen core's polarisation at Ga and Sn. No zero-field splitting is given, since this method can't give one for spins on heavier atoms or on separate anions. The calculation is scalar-relativistic, with no spin–orbit coupling, and so has no g shift and no orbital term. It has no vibrations either. Nuclear spins, moments and abundances are from EasySpin's table, after Stone (IAEA INDC(NDS)-0658 and 0650).", "lab_check": "For nuclei other than transition-metal guests' own, the method passed its check against 73 measured couplings of 45 centres: HSE06's median error in a coupling's size was 7%, with 65 within 30%. DD-PBE0's was 7%, r²SCAN's 10% and PBEsol's 19%. HSE06's median error in 16 measured quadrupole couplings' sizes was 8%, and 58 of 71 centres had the point group of their source's model. Signs weren't checked, and many of the measured values were read from abstracts or from others' tables. Another 8 measured centres have no finished calculation.", "known_error": "In tests in HSE06 on a few centres, the largest coupling of the atom with the most spin changed by up to 7% in a cell twice as large (5 centres, in SiC, AlN, Si₃N₄ and HfO₂), by up to 3% with a higher cutoff and finer grids (9 centres), and by under 1% when relaxed further (10). In the first two of those tests, weaker couplings changed by up to 11% and 6%. All of those were at the Γ point. For five more centres in smaller cells of InGaZnO₄, In₂O₃ and ZnO, three of them at a mean-value point, the higher cutoff and finer grids changed none by over 4%. In narrower gaps the spin reaches further, and the errors are larger: for Se⁺ in Si, in PBEsol, 512 sites on a mesh changed the nearest Si's coupling by about 20%, and a weaker one by over a factor of two. Each PAW file was tested on a few small radicals or free ions, against all-electron X2C in PySCF in the same functional, with the coupling's operator by our own code. Each isotope below has VASP's error in a for the worst test with s-like spin, and for the worst with pure p or d spin, whose a comes from polarisation alone, where there was such a test. Those errors are percentages of the all-electron HSE06 value, and a positive one lies on the side away from zero. With p or d spin, much of r²SCAN's and PBEsol's difference from HSE06 in a is this error in the core's treatment, so b and the atoms' spins compare the functionals more fairly. The field gradients weren't tested in that way. Quadrupole couplings of B, Zn, Ga, Ge and In may be somewhat off. Searching 61 defects again, with three times the random moves, found a lower state at 7 of their 183 stable charges (4%).", "definitions": "Couplings are for H = S·A·I, with the state's whole spin S, and include the sign of the isotope's magnetic moment. The isotropic part a is the contact term. The axial part b is half of the dipolar principal value of largest size, so an axial tensor has a + 2b along its axis and a − b across it. At g = 2, 28.0 MHz splits a line by 1 mT. Vzz is the electric field gradient's principal value of largest size, and η is |Vxx − Vyy|/|Vzz|. In the methods other than HSE06, b and Vzz are from the principal values whose axes lie nearest to HSE06's. An atom's spin is the net spin, in electrons, of all the space that is nearer to it than to any other atom, so a vacancy's is shared among its neighbours. The parts by angular momentum are those within its PAW sphere, which misses much of a diffuse orbital and can take in some of a neighbour's. Places are in Å from the defect's middle. They and the axes are in the Cartesian frame of the primitive cell below. A small v is a vacancy.", "structure_in_HSE06": {"in_words": "One Sn lies between the sites, with 6 O at 2.03 to 2.06 Å. A 4-fold site of Ga is empty, 1.80 Å from the Sn. A 4-fold site of Ga is empty, 1.80 Å from the Sn. The two empty sites are 3.61 Å apart.", "atoms_as_element_x_y_z_spin": ["Sn 0.00 0.00 0.00 0.00", "O -0.38 -1.48 1.34 0.01", "O -0.38 1.48 1.34 0.01", "O 0.38 1.48 -1.34 0.01", "O 0.38 -1.48 -1.34 0.01", "O -1.20 0.00 -3.48 0.94", "O 1.20 0.00 3.48 0.94", "O 2.05 0.00 0.19 0.00", "O -2.05 0.00 -0.19 0.00"]}, "spin_on_all_atoms_by_element": {"HSE06": {"Ga": -0.03, "O": 2.03, "Sn": 0.0}, "DD-PBE0": {"Ga": -0.03, "O": 2.03, "Sn": 0.0}, "r²SCAN": {"Ga": -0.04, "O": 2.04, "Sn": 0.0}, "PBEsol": {"Ga": -0.03, "O": 2.03, "Sn": 0.0}}, "isotopes": {"¹¹⁹Sn": {"I": "1/2", "γ/2π_MHz/T": -15.966, "natural_abundance_percent": 8.59, "tests_on_radicals": {"with s-like spin": {"all_electron_a_in_HSE06_MHz": -4108, "VASP's_error_percent": {"HSE06": -2, "r²SCAN": -3, "PBEsol": 4}}, "with pure p spin": {"all_electron_a_in_HSE06_MHz": -1134, "VASP's_error_percent": {"HSE06": -9, "r²SCAN": -22, "PBEsol": 8}}, "VASP's_error_in_b_in_HSE06_percent": 0}}, "¹⁷O": {"I": "5/2", "γ/2π_MHz/T": -5.774, "Q_barn": -0.0256, "natural_abundance_percent": 0.038, "tests_on_radicals": {"with s-like spin": {"all_electron_a_in_HSE06_MHz": -275, "VASP's_error_percent": {"HSE06": 3, "r²SCAN": 15, "PBEsol": 6}}, "with pure p spin": {"all_electron_a_in_HSE06_MHz": -58.8, "VASP's_error_percent": {"HSE06": 5, "r²SCAN": 69, "PBEsol": 19}}, "VASP's_error_in_b_in_HSE06_percent": 2}}, "⁶⁹Ga": {"I": "3/2", "γ/2π_MHz/T": 10.248, "Q_barn": 0.171, "natural_abundance_percent": 60.108, "tests_on_radicals": {"with s-like spin": {"all_electron_a_in_HSE06_MHz": 1783, "VASP's_error_percent": {"HSE06": -1, "r²SCAN": -3, "PBEsol": 0}}, "with pure p spin": {"all_electron_a_in_HSE06_MHz": -310, "VASP's_error_percent": {"HSE06": 22, "r²SCAN": 31, "PBEsol": 5}}, "VASP's_error_in_b_in_HSE06_percent": -2}}}, "about_the_shells": "No symmetry was imposed on the runs. The approximate point group has those of the crystal's operations that keep the nearby atoms within 0.07 Å (0.2 Å in a flexible network, if its bonds match), and the main spins and their couplings within 15%, in HSE06 or on a mesh if one was run. Spins and tensors are averaged over it, since the supercell and its k-point often have less symmetry than the defect. Where they split like nuclei by more than that, the group found is too low. A shell is the nuclei of one element that lie about as far from the defect's middle and whose principal values match within about 5% of the largest, by symmetry or by chance. Its values are their mean, and its place, neighbours and axis are those of one of them. Only the defect's own atoms, those with the most spin and the most strongly coupled are given, and none that lies nearly as close to the defect's image in the next cell. The values are for one frozen structure, whose spin can be gathered on fewer atoms than ESR finds. A real centre that hops or tunnels between like distortions shows their average, and one on another of the host's sites may differ.", "approximate_point_group": "C2h", "shells": [{"nucleus": "¹¹⁹Sn", "count": 1, "role": "the defect's own", "place_Å": "0.00 0.00 0.00", "from_the_nearest_atom_with_the_most_spin_Å": 3.68, "neighbours": "6 O at 2.03 to 2.06 Å", "spin_on_each_atom": {"HSE06": -0.001, "DD-PBE0": -0.001, "r²SCAN": -0.001, "PBEsol": -0.001}, "isotropic_a_MHz": {"HSE06": 3.27, "DD-PBE0": 3.12, "r²SCAN": 6.72, "PBEsol": 14.0}, "axial_b_MHz": {"HSE06": -0.59, "DD-PBE0": -0.59, "r²SCAN": -0.66, "PBEsol": -0.66}, "principal_values_in_HSE06_MHz": [4.02, 3.7, 2.09], "axis_of_b_in_HSE06": "0.36 0.00 0.93"}, {"nucleus": "¹⁷O", "count": 2, "role": "the one with the most spin in HSE06", "place_Å": "-1.20 0.00 -3.48", "neighbours": "2 Ga at 1.98 Å", "spin_on_each_atom": {"HSE06": 0.939, "DD-PBE0": 0.942, "r²SCAN": 0.903, "PBEsol": 0.796}, "spin_in_its_sphere_in_HSE06": {"s": 0.013, "p": 0.736}, "isotropic_a_MHz": {"HSE06": -22.9, "DD-PBE0": -23.6, "r²SCAN": -51.2, "PBEsol": -13.2}, "core's_part_of_a_in_HSE06_MHz": 58.2, "axial_b_MHz": {"HSE06": -67.9, "DD-PBE0": -68.2, "r²SCAN": -66.0, "PBEsol": -57.2}, "principal_values_in_HSE06_MHz": [-159, 45.6, 44.4], "axis_of_b_in_HSE06": "0.87 0.00 0.50", "quadrupole_coupling_eQVzz/h_MHz": {"HSE06": -14.8, "DD-PBE0": -14.9, "r²SCAN": -14.1, "PBEsol": -11.6}, "η_in_HSE06": 0.29}, {"nucleus": "⁶⁹Ga", "count": 4, "place_Å": "-0.78 -1.55 -4.64", "from_the_nearest_atom_with_the_most_spin_Å": 1.98, "neighbours": "6 O at 1.92 to 2.08 Å", "spin_on_each_atom": {"HSE06": -0.007, "DD-PBE0": -0.006, "r²SCAN": -0.007, "PBEsol": -0.006}, "spin_in_its_sphere_in_HSE06": {"s": -0.005, "p": -0.007, "d": 0.001}, "isotropic_a_MHz": {"HSE06": -41.8, "DD-PBE0": -41.5, "r²SCAN": -44.4, "PBEsol": -46.8}, "axial_b_MHz": {"HSE06": -0.28, "DD-PBE0": -0.3, "r²SCAN": -0.34, "PBEsol": -0.17}, "principal_values_in_HSE06_MHz": [-42.4, -41.7, -41.4], "axis_of_b_in_HSE06": "-0.01 0.83 0.56", "quadrupole_coupling_eQVzz/h_MHz": {"HSE06": 12.4, "DD-PBE0": 12.5, "r²SCAN": 11.7, "PBEsol": 11.2}, "η_in_HSE06": 0.2}, {"nucleus": "¹⁷O", "count": 4, "place_Å": "-2.69 -1.50 -5.25", "from_the_nearest_atom_with_the_most_spin_Å": 2.77, "neighbours": "4 Ga at 1.88 to 2.10 Å", "spin_on_each_atom": {"HSE06": 0.022, "DD-PBE0": 0.022, "r²SCAN": 0.029, "PBEsol": 0.042}, "spin_in_its_sphere_in_HSE06": {"s": 0.001, "p": 0.02}, "isotropic_a_MHz": {"HSE06": -1.87, "DD-PBE0": -1.94, "r²SCAN": -2.33, "PBEsol": -0.75}, "core's_part_of_a_in_HSE06_MHz": 1.7, "axial_b_MHz": {"HSE06": -2.21, "DD-PBE0": -2.15, "r²SCAN": -2.79, "PBEsol": -3.67}, "principal_values_in_HSE06_MHz": [-6.28, 0.34, 0.33], "axis_of_b_in_HSE06": "0.48 0.54 0.69", "quadrupole_coupling_eQVzz/h_MHz": {"HSE06": -2.3, "DD-PBE0": -2.3, "r²SCAN": -2.17, "PBEsol": -2.14}, "η_in_HSE06": 0.39}, {"nucleus": "⁶⁹Ga", "count": 2, "place_Å": "0.70 0.01 -7.32", "from_the_nearest_atom_with_the_most_spin_Å": 4.28, "neighbours": "4 O at 1.82 to 1.86 Å", "spin_on_each_atom": {"HSE06": 0.0, "DD-PBE0": 0.0, "r²SCAN": 0.0, "PBEsol": -0.001}, "isotropic_a_MHz": {"HSE06": -2.1, "DD-PBE0": -2.02, "r²SCAN": -2.91, "PBEsol": -3.74}, "axial_b_MHz": {"HSE06": 0.13, "DD-PBE0": 0.13, "r²SCAN": 0.15, "PBEsol": 0.15}, "principal_values_in_HSE06_MHz": [-2.3, -2.17, -1.84], "axis_of_b_in_HSE06": "-0.44 0.00 0.90", "quadrupole_coupling_eQVzz/h_MHz": {"HSE06": 15.5, "DD-PBE0": 15.5, "r²SCAN": 15.0, "PBEsol": 14.8}, "η_in_HSE06": 0.8}, {"nucleus": "⁶⁹Ga", "count": 4, "place_Å": "-4.05 -1.52 -3.96", "from_the_nearest_atom_with_the_most_spin_Å": 3.27, "neighbours": "4 O at 1.83 to 1.88 Å", "spin_on_each_atom": {"HSE06": -0.001, "DD-PBE0": -0.001, "r²SCAN": -0.001, "PBEsol": -0.001}, "isotropic_a_MHz": {"HSE06": -1.45, "DD-PBE0": -1.43, "r²SCAN": -1.66, "PBEsol": -2.45}, "axial_b_MHz": {"HSE06": 0.2, "DD-PBE0": 0.2, "r²SCAN": 0.2, "PBEsol": 0.19}, "principal_values_in_HSE06_MHz": [-1.69, -1.61, -1.05], "axis_of_b_in_HSE06": "0.81 0.53 0.24", "quadrupole_coupling_eQVzz/h_MHz": {"HSE06": 15.1, "DD-PBE0": 15.1, "r²SCAN": 14.8, "PBEsol": 14.9}, "η_in_HSE06": 0.48}], "agreement_between_methods": {"about": "Each is against HSE06. The overlap is 1 − Σ|s − s′|/Σ(|s| + |s′|) over all atoms, and is 1 where their spins are the same. The counts and the mean are over the shells above that have a principal value of 5 MHz or more in HSE06, and the mean is of the changes' sizes, in the principal value whose axis lies nearest to that of HSE06's largest. DD-PBE0 has nearly HSE06's share of exact exchange in this host, so their agreement is little test.", "DD-PBE0": {"overlap_of_the_atoms'_spins": 1.0, "shells_with_the_same_sign_of_a": "3 of 3", "same_strongest_shell": true, "mean_change_in_the_largest_principal_value_percent": 1}, "r²SCAN": {"overlap_of_the_atoms'_spins": 0.96, "shells_with_the_same_sign_of_a": "3 of 3", "same_strongest_shell": true, "mean_change_in_the_largest_principal_value_percent": 16}, "PBEsol": {"overlap_of_the_atoms'_spins": 0.86, "shells_with_the_same_sign_of_a": "3 of 3", "same_strongest_shell": true, "mean_change_in_the_largest_principal_value_percent": 20}}, "host_crystal": {"space_group": "C2/m", "primitive_cell_Å": ["0.0000 3.0398 0.0000", "-1.3888 0.0000 5.6410", "6.1283 -1.5199 0.0022"], "supercell_matrix": [[-2, -2, -1], [-4, 1, 0], [1, -1, -2]], "nearest_image_Å": 12.6}, "run_times": ["a rough start in PBEsol or PBEsol+U, an HSE06 relaxation, and the couplings in HSE06 and then in the three other methods, in VASP (169 atoms): 7,607 s on 32 vCPUs (AMD EPYC)."]}